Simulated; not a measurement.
{"formula": "NaBr", "space_group": "Fm-3m", "property": "the optical frequencies, with the atoms that move in each", "method": {"name": "lattice dynamics at Γ, starting from the crystal as relaxed in r²SCAN-L", "program": "VASP 6.6.1", "run_in": "r²SCAN-L", "as_run": ["VASP calculated the vibrations at Γ from displacements in r²SCAN-L, for the relaxed crystal."], "in_general": "The harmonic frequencies at the zone centre of the primitive cell are calculated in the ground state's own method and magnetic order, for a metal or an insulator. They leave out the longitudinal shift, anharmonicity and the rest of the zone, so they can't show that a crystal is stable. Against 15 or more crystals' measurements, r²SCAN's and HSE06's highest frequency was typically 2 or 3% off, more if soft. Our DFT code gives the force constants, or VASP the forces on displaced atoms, from which our own scripts take them. The scripts impose the crystal's symmetry and the acoustic sum rule, and find the modes."}, "notes": ["VASP calculated the vibrations at Γ from displacements in r²SCAN-L, for the relaxed crystal."], "values": {"lowest_optical_vibration_at_Γ_in_cm⁻¹": 140, "highest_vibration_at_Γ_without_the_longitudinal_shift_in_cm⁻¹": 140}, "structure": {"cell": {"a": 5.91}, "sites": [["Na", "4a", 0, 0, 0], ["Br", "4b", 0.5, 0.5, 0.5]], "relaxed_in": "r²SCAN-L", "starting_structure": "a measured one from the Crystallography Open Database"}, "notes_on_the_results": {"notes": ["Optical vibrations at Γ in cm⁻¹: 140 (×3). Its kinetic energy is 78% Na and 22% Br. In a polar crystal these are the transverse frequencies.", "Each element's frequency in cm⁻¹, if one of its atoms moved in every primitive cell, all in step, with the other atoms held, as a root mean square over sites and directions: Na 124 and Br 66. The root mean square of all the frequencies at Γ, with the three acoustic ones as zero, is 99 cm⁻¹."]}, "run_times": {"this_calculation": ["VASP, r²SCAN-L forces in one displaced cell for Γ phonons, 4 runs (2 atoms, 6×6×6 k-mesh): 21 to 30 s each on 16 vCPUs (AMD EPYC), summing to 1.7 min."]}}